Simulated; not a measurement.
{"material": "amorphous Si₆₇La₂₀Zr₁₃ oxynitride with 35% N", "nominal_atomic_percent": {"La": 7.64, "N": 21.63, "O": 40.16, "Si": 25.6, "Zr": 4.97}, "how_its_cells_were_made": "The learned potential PET-MAD-S 1.6 cooled 6 melts of about 100 atoms (starting temperature 3400 to 4300 K) at 76 to 95 K/ps, with its pressure corrected to DFT's, to 45% of their starting temperature, and then to 300 K in a few ps. VASP, in r²SCAN+rVV10 without spin, then relaxed each glass's atoms and volume at 0 K. Springs kept the hot anions from pairing. So fast a quench leaves more disorder than a real glass has, and the composition may really crystallise or unmix.", "cell": "Number 3 of 6. One cell's values scatter about the glass's.", "atoms_in_the_cell": {"La": 7, "N": 21, "O": 39, "Si": 25, "Zr": 5}, "structure": {"method": "A learned potential's quench, last relaxed in r²SCAN+rVV10 by our DFT code.", "cubic_cell_side_angstrom": 10.939, "positions_angstrom": {"La": [[0.56, 5.83, 7.54], [1.04, 1.99, 6.03], [1.12, 1.68, 1.31], [6.61, 9.21, 7.78], [2.2, 9.13, 6.74], [9.85, 2.71, 9.04], [2.15, 9.22, 0.32]], "N": [[5.31, 2.64, 6.62], [6.72, 4.57, 5.44], [8.2, 9.51, 0.89], [5.07, 6.11, 8.64], [5.9, 8.01, 1.69], [4.7, 1.27, 3.13], [3.01, 3.7, 1.97], [10.63, 7.48, 10.62], [9.58, 9.84, 9.51], [6.55, 6.93, 6.82], [6.81, 10.27, 3.22], [4.01, 3.77, 4.43], [0.54, 7.58, 5.22], [9.64, 5.39, 1.19], [4.21, 5.7, 5.84], [0.14, 8.57, 7.97], [5.35, 0.3, 8.07], [2.19, 5.91, 3.59], [4.69, 5.75, 2.72], [2.81, 1.52, 7.86], [9.25, 8.59, 3.69]], "O": [[1.31, 10.62, 5.01], [2.88, 0.6, 10.79], [8.63, 7.39, 8.58], [5.52, 3.6, 1.27], [1.43, 10.47, 9.13], [2.39, 6.09, 8.76], [10.66, 4.93, 9.66], [2.31, 1.8, 3.78], [1.97, 10.6, 2.39], [7.26, 5.6, 2.13], [7.15, 10.8, 9.87], [9.37, 2.43, 5.49], [6.89, 1.41, 1.51], [1.32, 5.67, 0.91], [0.48, 3.93, 2.62], [7.74, 1.64, 8.05], [8.83, 6.57, 5.66], [7.37, 1.8, 4.08], [10.72, 10.05, 1.39], [7.89, 3.62, 0.3], [2.89, 8.57, 4.26], [10.56, 1.4, 3.18], [7.44, 6.09, 10.53], [10.68, 0.63, 7.56], [8.15, 4.23, 7.86], [6.05, 2.24, 10.03], [10.08, 5.9, 3.66], [0.28, 3.68, 7.23], [3.55, 7.87, 10.28], [9.31, 1.18, 10.86], [3.96, 5.35, 0.01], [3.87, 0.26, 5.82], [1.02, 2.08, 9.93], [9.15, 0.09, 4.35], [8.99, 3.38, 3.09], [6.66, 7.04, 4.14], [4.26, 8.25, 7.09], [7.54, 9.56, 5.81], [0.83, 8.11, 2.59]], "Si": [[5.08, 4.07, 5.73], [6.59, 2.66, 0.54], [9.91, 7.22, 4.62], [9.92, 4.62, 2.71], [8.62, 10.69, 10.63], [10.85, 10.24, 8.44], [1.76, 4.89, 2.28], [6.5, 1.09, 8.97], [4.87, 6.73, 7.06], [3.64, 2.61, 3.3], [3.76, 5.46, 4.16], [7.99, 5.19, 0.77], [4.33, 1.25, 7.12], [2.2, 1.07, 9.36], [9.91, 8.18, 9.18], [9.11, 1.89, 3.96], [3.72, 6.36, 9.67], [6.11, 6.67, 2.64], [7.21, 6.23, 5.45], [6.87, 9.27, 1.84], [1.64, 7.53, 3.91], [6.37, 1.01, 3.03], [8.08, 9.77, 4.35], [10.86, 5.82, 0.03], [4.34, 4.68, 1.4]], "Zr": [[7.22, 5.84, 8.57], [3.25, 10.76, 3.96], [7.52, 2.89, 6.38], [9.83, 8.32, 1.47], [0.03, 10.26, 3.5]]}}, "density": {"method": "The volume that VASP's r²SCAN+rVV10 gave after the learned potential's quench.", "known_error": "It was 4% from the measured density (root mean square) in 45 oxide glasses and dense films.", "g_per_cm3": 3.87}, "thermal_conductivity": {"method": "Calculated by the harmonic theory of Allen and Feldman, in r²SCAN+rVV10 without spin, by our plane-wave PAW DFT code. That relaxed the cell's atoms again at its volume, to 0.003 eV/Å, and found its force constants by perturbation theory, at 500 eV and Γ. They were interpolated to 4×4×4 wavevectors, with the long-ranged forces of the Born charges. A mode's diffusivity sums its couplings to the others by the heat flux, and we gave that sum's delta function a Gaussian's standard deviation of 1.4 meV, which is four spacings of the lower half of the modes. The modes have Bose–Einstein statistics, and the structure is frozen at every temperature. Anharmonicity, the long free paths of sound waves, any electrons' heat and a film's interfaces are left out.", "known_error": "It usually reads low, and it failed its check on films. For about 55 bulk oxide glasses at room temperature, it gave a median 0.8 of the measured value, and 0.65 to 1.1 for eight in ten. About a quarter of those were measured as diffusivities, which we multiplied by our own heat capacities. For 19 oxide and nitride films the median was 0.8 too, but that range was 0.5 to 1.6, and it predicted the changes between one laboratory's films no better than assuming none. In–Zn and In–Ga–Zn oxides read 0.45 to 0.75, and no oxide of Hf or Zr could be checked. Other temperatures are nearly unchecked, and the cold values can be much lower still, as Si₃N₄'s was at 100 K.", "at_300_k_w_per_m_k": 0.774, "along_x_y_and_z_at_300_k_w_per_m_k": [0.8, 0.799, 0.722], "by_temperature_w_per_m_k": {"100 K": 0.369, "150 K": 0.52, "200 K": 0.631, "250 K": 0.713, "300 K": 0.774, "400 K": 0.856, "500 K": 0.906, "600 K": 0.939}}, "dielectric_response": {"method": "Perturbation theory in r²SCAN+rVV10 by our DFT code, on a shifted 2×2×2 mesh, with the ions' part from the harmonic modes at Γ. One soft mode can dominate that part in a cell.", "known_error": "These weren't themselves checked against measurements. In 356 oxide cells both constants were a median 2% above those of a method in VASP, whose static constant erred by about 25% against measured oxides. That one was 1.6 to 1.8 times too high for five of nine films with much La or Zr, and only 0.4 to 0.6 of the four highest measured constants, those of Nb₂O₅, SrTa₂O₆, LaLuO₃ and a bismuth borate.", "electronic_dielectric_constant": 3.6, "static_dielectric_constant": 11.7, "mean_born_charges_e": {"La": 4.11, "N": -2.39, "O": -2.13, "Si": 3.28, "Zr": 4.53}}, "run_times": ["r²SCAN+rVV10 relaxation, perturbation theory with a field and Allen–Feldman sums in our DFT code (97 atoms): 438 s on 16 vCPUs (AMD EPYC)."]}